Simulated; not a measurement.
{"material": "amorphous SiO₂/largely crystalline HfO₂ with an oxide layer of 75% W and 25% Na", "family": "dipole layers between amorphous silica and largely crystalline hafnia", "design": {"dopant": "W", "codopant": "Na", "share": 25}, "added_cations_1e14_per_cm2": {"Na": 1.81, "W": 5.44}, "method": "Learned potentials made this structure. NEP89 quenched the two films, and PET-MAD relaxed them, and then, with every mass set to 25 u, melted the middle of the stack at 5000 K, held it at 3200 K for 4.5 ps, cooled it to 1400 K in 9 ps and then to 100 K, and relaxed it. r²SCAN at 500 eV (PAW, Γ point, dipole correction) then relaxed it for up to 12 steps, towards 0.12 eV/Å. Atoms tagged 0 stayed where the potentials put them, and those tagged 2 moved as one body. The undoped stacks' and crystalline oxides' values were calculated beforehand in the DFT code, with the same PAW files. A threshold shift is the vacuum step of a blank, which is the same stack with a layer of HfO₂, less this stack's.", "check_against_measurements": "This method missed its check: for six elements, differences between mean shifts were 0.32 V off, where 0.25 was allowed and predicting no change gives 0.44. That supports a large change's direction, and not its size. The other quantities are unchecked. No measured shift was compared for Na. No measured shift was compared for W.", "limits": "There is no silicon channel, gate metal or fixed charge, and the layer was put at the interface by hand. The potentials have no explicit long-range electrostatics. PET-MAD's energies favour large dipoles more than r²SCAN's do, so it probably exaggerates differences between layers. The slab's free faces can set its gap. The melt's height is fixed by an assumed volume for each oxide, which the added thickness mostly repeats.", "note": "This is one small glass. Its step scatters from glass to glass by 0.6 to 1.2 V, depending on the layer, so only the mean of many is a prediction. A state's shares are as the DFT code divides it among the atoms, and another division would give other shares.", "zero_of_the_shifts": "The blank only adds HfO₂ to HfO₂, which should shift nothing, yet its vacuum step lies 0.26 ± 0.05 V from that of the stack with no layer, for an unknown cause. So the zero of these shifts is unsure by about that much, and those from the blank were mostly more negative than the measured ones.", "threshold_shift_of_all_cells_V": {"mean": -0.614, "standard_error": 0.08, "cells": 126, "mean_from_the_stack_with_no_layer": -0.355}, "r2SCAN": {"vacuum_step_hafnia_less_silica_eV": -1.691, "slab_gap_eV": 1.687, "highest_filled_state_shares": {"Si": 0.03, "O": 0.94, "Hf": 0.0, "W": 0.0, "Na": 0.02}, "lowest_empty_state_shares": {"Si": 0.01, "O": 0.39, "Hf": 0.03, "W": 0.58, "Na": 0.0}, "threshold_shift_V": -0.142, "largest_force_left_eV_per_angstrom": 0.119, "dopants": {"Na": {"effective_coordination_number": 3.26, "oxygen_bond_angstrom": 2.289, "share_of_its_oxygens_on_Si": 0.71, "share_of_its_oxygens_on_Hf": 0.0}, "W": {"effective_coordination_number": 4.51, "oxygen_bond_angstrom": 1.832, "share_of_its_oxygens_on_Si": 0.17, "share_of_its_oxygens_on_Hf": 0.54}}, "Si_O_Si_bridges": 46, "oxygens_on_one_Si": 5, "O_O_bonds": 0}, "structure_from_the_learned_potentials": {"cell_angstrom": [10.5, 10.5, 30.0], "elements": "Si O O O O Si O Si O O O O O O O O Si O O O O Si Si O Si Si Si Si O O O O O O O O O Si O O O Si Si O O O Si O Si Si Si Si O O Si O O O O O O O Si Si O O Si Si O Si O O Hf O O O Hf O O Hf O Hf Hf Hf O O O Hf Hf Hf O O O O O O O O O O O Hf O Hf Hf O O O Hf Hf O Hf O Hf O O O O O Hf Hf O O O O O Hf O O O O Hf Hf O Hf O O O O O O O Hf Hf O O O W O O O O O O O Na O O O O W O O O W W W O Na W O", "tags": "111110011001101000000000011101110111111111001001100110110110101100000001212111111121211212121212122122221121111111212222212221112212211122221222111111111111111111111111111", "positions_angstrom": [[1.594, 9.577, 11.369], [6.473, 4.808, 11.76], [7.776, 9.659, 12.569], [2.105, 8.092, 10.907], [4.117, 10.456, 10.396], [8.188, 0.898, 6.79], [1.486, 5.811, 5.141], [4.357, 9.953, 11.958], [0.583, 6.365, 11.983], [5.612, 6.841, 7.137], [10.018, 4.666, 8.4], [8.142, 3.313, 10.019], [9.579, 4.789, 13.278], [2.063, 1.444, 7.761], [8.864, 8.908, 10.288], [3.98, 1.221, 5.812], [5.26, 0.381, 6.383], [0.76, 6.857, 7.456], [5.217, 0.581, 7.984], [10.128, 4.132, 5.894], [8.543, 2.496, 7.116], [6.962, 6.324, 7.936], [1.515, 7.2, 6.05], [6.756, 0.891, 5.978], [4.861, 9.972, 9.092], [1.897, 6.51, 11.088], [9.258, 2.186, 10.515], [7.199, 0.781, 12.473], [9.312, 0.175, 5.816], [2.867, 0.146, 15.519], [8.757, 5.665, 10.888], [3.031, 5.736, 11.948], [3.102, 7.544, 6.264], [0.122, 9.471, 12.111], [4.628, 8.478, 12.418], [2.708, 10.194, 12.404], [6.294, 9.405, 9.688], [0.039, 3.449, 13.11], [1.5, 10.45, 10.015], [10.225, 1.617, 9.293], [6.646, 5.477, 9.295], [5.874, 3.654, 12.771], [1.259, 4.335, 5.854], [4.125, 8.691, 8.399], [1.66, 5.751, 9.683], [7.865, 5.227, 7.07], [2.407, 1.551, 6.131], [8.891, 7.475, 12.655], [9.552, 6.049, 12.236], [0.943, 5.465, 8.277], [9.067, 4.085, 7.149], [7.778, 9.148, 9.107], [5.574, 0.418, 12.461], [0.387, 9.993, 7.68], [9.069, 8.967, 11.905], [10.058, 2.332, 14.215], [1.448, 0.438, 5.435], [8.362, 1.04, 11.233], [4.259, 3.516, 12.57], [7.754, 7.709, 8.369], [10.272, 2.862, 11.617], [8.077, 10.421, 8.135], [7.5, 4.74, 10.468], [3.096, 4.558, 13.077], [0.643, 8.482, 5.497], [5.111, 9.277, 6.058], [0.287, 9.986, 6.057], [4.492, 8.036, 6.942], [2.027, 2.975, 5.397], [0.948, 0.635, 8.681], [1.867, 4.512, 7.357], [1.63, 3.838, 13.264], [8.458, 9.713, 23.321], [7.024, 6.795, 18.497], [4.578, 9.706, 24.807], [9.846, 10.43, 15.909], [9.957, 0.68, 20.63], [4.74, 0.875, 19.742], [6.106, 2.778, 21.48], [6.115, 10.437, 18.231], [4.893, 1.023, 17.059], [4.434, 7.981, 20.69], [0.624, 0.952, 24.418], [0.864, 7.653, 20.189], [7.343, 0.964, 23.037], [8.439, 6.183, 21.221], [8.236, 9.843, 21.189], [5.875, 0.959, 24.431], [6.257, 0.97, 21.061], [3.216, 6.197, 23.326], [0.599, 5.489, 20.692], [1.769, 9.699, 24.845], [3.065, 6.475, 21.164], [4.578, 6.201, 24.808], [9.841, 0.378, 18.656], [1.77, 6.197, 24.845], [1.225, 8.44, 18.295], [7.023, 6.213, 24.859], [1.773, 2.698, 24.844], [0.965, 1.86, 20.415], [4.628, 4.457, 22.843], [0.626, 7.95, 24.422], [4.624, 0.954, 22.846], [0.625, 4.45, 24.421], [9.85, 9.175, 17.757], [4.364, 4.649, 19.711], [4.581, 2.709, 24.8], [6.024, 4.109, 14.359], [9.357, 4.467, 20.681], [7.67, 7.961, 20.255], [9.295, 2.94, 16.56], [2.718, 0.909, 20.354], [1.853, 3.652, 18.631], [2.488, 4.545, 20.362], [9.871, 0.964, 22.834], [8.878, 2.568, 21.232], [9.875, 7.958, 22.838], [4.628, 7.949, 22.849], [9.828, 9.713, 24.792], [5.875, 4.459, 24.433], [8.461, 6.213, 23.326], [9.57, 7.786, 19.426], [7.346, 7.961, 23.041], [7.024, 2.711, 24.853], [7.021, 9.711, 24.85], [7.2, 1.386, 19.25], [5.88, 4.658, 20.863], [6.0, 6.748, 20.898], [2.097, 0.95, 23.03], [9.829, 6.208, 24.8], [3.358, 9.628, 21.221], [8.459, 2.714, 23.322], [3.214, 9.7, 23.328], [1.95, 6.191, 18.838], [7.765, 2.982, 18.075], [8.756, 7.83, 16.373], [9.873, 4.461, 22.837], [2.102, 7.948, 23.036], [7.346, 4.466, 23.042], [2.098, 4.449, 23.031], [7.81, 9.183, 18.328], [9.831, 2.709, 24.794], [5.877, 7.957, 24.435], [3.214, 2.701, 23.323], [6.27, 6.327, 15.842], [3.146, 2.748, 21.213], [4.007, 5.799, 17.022], [8.921, 1.36, 15.439], [0.77, 9.608, 20.773], [2.35, 7.757, 16.04], [1.447, 2.35, 16.375], [0.747, 5.097, 16.536], [3.962, 8.156, 18.63], [3.926, 3.142, 16.102], [7.806, 0.949, 14.117], [3.208, 8.578, 14.183], [6.843, 2.443, 12.5], [3.695, 5.184, 14.472], [6.277, 3.911, 17.02], [7.578, 1.234, 16.736], [3.139, 1.353, 16.694], [5.904, 8.96, 16.701], [9.677, 3.801, 18.723], [5.986, 9.25, 20.082], [2.856, 7.157, 17.587], [4.987, 4.591, 15.852], [0.566, 3.624, 17.364], [2.524, 0.754, 18.285], [6.448, 7.389, 12.484], [7.057, 7.57, 16.898], [7.412, 4.253, 19.628]]}, "structure_after_r2SCAN": {"cell_angstrom": [10.5, 10.5, 30.0], "elements": "Si O O O O Si O Si O O O O O O O O Si O O O O Si Si O Si Si Si Si O O O O O O O O O Si O O O Si Si O O O Si O Si Si Si Si O O Si O O O O O O O Si Si O O Si Si O Si O O Hf O O O Hf O O Hf O Hf Hf Hf O O O Hf Hf Hf O O O O O O O O O O O Hf O Hf Hf O O O Hf Hf O Hf O Hf O O O O O Hf Hf O O O O O Hf O O O O Hf Hf O Hf O O O O O O O Hf Hf O O O W O O O O O O O Na O O O O W O O O W W W O Na W O", "tags": "111110011001101000000000011101110111111111001001100110110110101100000001212111111121211212121212122122221121111111212222212221112212211122221222111111111111111111111111111", "positions_angstrom": [[1.606, 9.633, 11.37], [6.533, 4.89, 11.753], [7.777, 9.718, 12.535], [2.133, 8.167, 10.872], [4.123, 10.488, 10.381], [8.188, 0.898, 6.79], [1.486, 5.811, 5.141], [4.372, 10.028, 11.945], [0.615, 6.448, 11.942], [5.612, 6.841, 7.137], [10.018, 4.666, 8.4], [8.159, 3.363, 10.006], [9.614, 4.871, 13.222], [2.063, 1.444, 7.761], [8.878, 8.95, 10.27], [3.98, 1.221, 5.812], [5.26, 0.381, 6.383], [0.76, 6.857, 7.456], [5.217, 0.581, 7.984], [10.128, 4.132, 5.894], [8.543, 2.496, 7.116], [6.962, 6.324, 7.936], [1.515, 7.2, 6.05], [6.756, 0.891, 5.978], [4.861, 9.972, 9.092], [1.923, 6.587, 11.039], [9.291, 2.246, 10.483], [7.222, 0.855, 12.452], [9.312, 0.175, 5.816], [2.878, 0.484, 15.375], [8.801, 5.732, 10.832], [3.085, 5.815, 11.849], [3.102, 7.544, 6.264], [0.131, 9.526, 12.099], [4.636, 8.577, 12.476], [2.721, 10.277, 12.384], [6.293, 9.405, 9.691], [0.098, 3.563, 13.015], [1.512, 10.5, 10.02], [10.224, 1.633, 9.265], [6.643, 5.49, 9.291], [5.919, 3.755, 12.761], [1.259, 4.335, 5.854], [4.125, 8.691, 8.399], [1.669, 5.784, 9.665], [7.865, 5.227, 7.07], [2.407, 1.551, 6.131], [8.902, 7.537, 12.625], [9.582, 6.131, 12.184], [0.943, 5.465, 8.277], [9.067, 4.085, 7.149], [7.775, 9.15, 9.1], [5.595, 0.508, 12.413], [0.387, 9.993, 7.68], [9.078, 9.03, 11.883], [10.111, 2.441, 14.108], [1.448, 0.438, 5.435], [8.404, 1.123, 11.245], [4.305, 3.606, 12.559], [7.754, 7.709, 8.369], [10.337, 2.962, 11.532], [8.077, 10.421, 8.135], [7.538, 4.798, 10.452], [3.145, 4.676, 12.999], [0.643, 8.482, 5.497], [5.111, 9.277, 6.058], [0.287, 9.986, 6.057], [4.492, 8.036, 6.942], [2.027, 2.975, 5.397], [0.948, 0.635, 8.681], [1.867, 4.512, 7.357], [1.683, 3.952, 13.197], [8.469, 10.054, 23.157], [7.017, 7.104, 18.365], [4.588, 10.047, 24.643], [9.923, 10.65, 15.827], [9.969, 1.016, 20.469], [4.752, 1.216, 19.589], [6.121, 3.123, 21.339], [6.161, 10.755, 18.055], [4.907, 1.312, 16.908], [4.46, 8.326, 20.523], [0.634, 1.292, 24.254], [0.896, 7.988, 20.092], [7.354, 1.305, 22.874], [8.436, 6.497, 21.063], [8.245, 10.174, 21.035], [5.885, 1.3, 24.267], [6.268, 1.316, 20.9], [3.226, 6.538, 23.163], [0.616, 5.809, 20.54], [1.779, 10.04, 24.681], [3.049, 6.84, 21.0], [4.588, 6.541, 24.644], [9.849, 0.662, 18.51], [1.78, 6.537, 24.681], [1.259, 8.774, 18.22], [7.033, 6.553, 24.695], [1.783, 3.038, 24.68], [0.975, 2.19, 20.229], [4.638, 4.797, 22.679], [0.636, 8.29, 24.258], [4.634, 1.295, 22.682], [0.635, 4.79, 24.257], [9.878, 9.447, 17.638], [4.394, 5.009, 19.57], [4.591, 3.049, 24.636], [6.068, 4.293, 14.321], [9.373, 4.794, 20.512], [7.685, 8.288, 20.105], [9.321, 3.197, 16.411], [2.737, 1.248, 20.196], [1.88, 3.999, 18.462], [2.514, 4.885, 20.19], [9.881, 1.304, 22.67], [8.886, 2.9, 21.071], [9.885, 8.298, 22.674], [4.638, 8.289, 22.685], [9.838, 10.053, 24.628], [5.885, 4.8, 24.269], [8.471, 6.553, 23.162], [9.595, 8.093, 19.322], [7.356, 8.301, 22.877], [7.034, 3.051, 24.689], [7.031, 10.051, 24.686], [7.229, 1.703, 19.115], [5.924, 5.003, 20.704], [6.008, 7.088, 20.777], [2.107, 1.29, 22.866], [9.839, 6.548, 24.636], [3.368, 9.956, 21.061], [8.469, 3.054, 23.158], [3.224, 10.041, 23.164], [1.959, 6.513, 18.689], [7.809, 3.283, 17.929], [8.783, 8.097, 16.255], [9.883, 4.802, 22.673], [2.112, 8.288, 22.873], [7.356, 4.807, 22.878], [2.108, 4.789, 22.868], [7.831, 9.464, 18.177], [9.842, 3.05, 24.63], [5.887, 8.297, 24.272], [3.224, 3.041, 23.159], [6.292, 6.609, 15.692], [3.154, 3.089, 21.051], [4.029, 6.155, 16.877], [8.972, 1.556, 15.349], [0.766, 9.948, 20.662], [2.25, 8.051, 15.941], [1.461, 2.667, 16.217], [0.726, 5.412, 16.366], [3.973, 8.506, 18.477], [3.941, 3.474, 16.086], [7.873, 0.998, 14.075], [3.238, 8.925, 14.23], [6.864, 2.522, 12.534], [3.741, 5.379, 14.359], [6.31, 4.223, 16.933], [7.606, 1.496, 16.64], [3.158, 1.676, 16.562], [5.932, 9.255, 16.553], [9.707, 4.103, 18.569], [6.002, 9.583, 19.918], [2.861, 7.484, 17.46], [5.026, 4.895, 15.76], [0.584, 3.938, 17.203], [2.529, 1.074, 18.14], [6.463, 7.494, 12.595], [7.078, 7.862, 16.759], [7.446, 4.568, 19.472]]}, "run_times": ["melt and quench of 2 cells with the learned potential PET-MAD, 64 runs (171 atoms): 2,325 to 6,696 s each on 4 vCPUs (AMD EPYC, Intel Xeon).", "r²SCAN relaxation, 127 runs (171 atoms): 141 to 1,203 s each on 16 vCPUs (AMD EPYC, Intel Xeon).", "HSE06 single point, 4 runs (171 atoms): 728 to 1,085 s each on 16 vCPUs (AMD EPYC, Intel Xeon)."]}